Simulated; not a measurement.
{"fragment": "Al(CH3)2Cl", "formula": "AlC2H6Cl", "covered_by": "Br*, 10 in the cell, or 7.3 a nm²", "face": "γ-TiAl(110)", "about": "Part of a network of reactions for the thermal atomic layer deposition of TiAl on itself. The slab was cut from the crystal at rev-vdW-DF2's lattice (a = 2.808, c = 4.064 Å), and is 8.4 Å thick, with its lowest 57% of atoms held and Al outermost. Its indices are those of the usual four-atom cell, whose a is √2 times that one. In rev-vdW-DF2 it had the lowest surface energy, by only 1 to 3%, of 8 endings of 5 low-index faces that aren't polar, each in its smallest cell, at chemical potentials midway between those of the film's equilibria with its two neighbouring solids. In rev-vdW-DF2's tests of this slab with Cl, CO and an adatom, a finer k-mesh than the energies' moved an energy of adsorption by up to 0.02 eV (1.3%), a wider cell (where the site was the same) by 0.02 eV (1.4%), and more held layers by 0.09 eV (6.0%), where the percentages are of those energies' mean size. The film is taken to be this form of the crystal, though it may grow in another, or be amorphous. The clean slab has no moment in rev-vdW-DF2, but r²SCAN+rVV10 has a magnetic state that is 5 meV an atom lower, which isn't used.", "method": "Plane-wave PAW DFT in our DFT code. rev-vdW-DF2 made the structures and vibrations, from starts that learned potentials proposed, and r²SCAN+rVV10, optB88-vdW and RPBE are single points on those structures. optB88-vdW is close kin to rev-vdW-DF2, so their agreement shows little. RPBE has no dispersion, so it binds large fragments too weakly, to the slab and to each other. A star marks what is adsorbed. Energies are electronic, with no zero-point energy unless they say so. PET-MAD ran with D3 dispersion. The slab is Al48Ti36, with its lowest 48 atoms held, in a cell of 1.37 nm² by 27.5 Å, with a dipole correction. Its k-mesh is 2×2 shifted for structures and 3×3 for energies, which are extrapolated from a Gaussian smearing of 0.2 eV. Each energy had a search for lower electronic states. rev-vdW-DF2's also tested for a magnet, and the other methods have spin only where it found one. In a bond or a structure the slab's atoms are marked (s) and the layer's (l), and z is from the slab's highest atom under the layer alone. Atoms count as bonded within 1.22 times the sum of their covalent radii plus 0.1 Å, and hollows of different stacking aren't told apart. Wavenumbers are with the slab held still, so by the reduced mass the stretch of a bond to one of its atoms is too low, by up to about half where that atom is much the lighter. The layer is held still too, so the stretch of a heavy atom's bond to one of its light atoms can be several times too low. The layer's copies are spectators, and whatever the equation names is added to them. Every structure has that same count, which stay whole on the slab but are arranged anew, and its energy is taken against the layer alone, as its own search arranged it, which needn't be the lowest way. What is added can squeeze the spectators into the rest of a small cell, which can cost more than on a wide face at this coverage. Only a metal atom that is added, bare or in a complex, may bond to spectators, and not if one of its ligands is their like. Any other bond to one counts as another species, and so as another step. Whether such a layer would form, or last at a process's temperature, isn't tested here.", "the_layer_alone_in_rev-vdW-DF2": {"copies_by_their_bonds": {"Br to 2 Al": 4, "Br to 1 Al": 3, "Br to 1 Al and 2 Ti": 2, "Br to 1 Al and 1 Ti": 1}, "it_rebuilds_the_face": "It moves atoms of the slab by up to about 1.3 Å."}, "known_errors": ["Against 9 binding energies of H, O and small molecules on Ru, Rh and Ir, derived from measurements, the mean absolute error was 0.33 eV (29% of the mean size) in rev-vdW-DF2, 0.49 (43%) in r²SCAN+rVV10, 0.33 (29%) in optB88-vdW and 0.29 (25%) in RPBE. In rev-vdW-DF2, all of them were too strong. RPBE's error is mostly that of NH₃ and two alkanes, which it binds too weakly or not at all. In rev-vdW-DF2, 7 differences between them of over 0.2 eV (0.61 on average) were 25% off, and 100% had the right sign. So rev-vdW-DF2 missed our pass mark (0.2 eV and 25%, with differences under 50% off and 85% right in sign). Trends between faces are barely tested. No measured case had a halogen, a precursor or a large ligand, or was on Mo or a compound.", "In all 26 whole reactions that were checked against tabulated enthalpies (of metal halides, carbonyls and RuO₄), all four methods put the way from the gaseous precursor to the film too far uphill, by a mean 1.6 to 1.9 eV a molecule (47% to 57% of the mean size). Their spread doesn't show this error, and how it's shared among the steps is unknown.", "That check is of clean faces. Among spectators only two values were checked, water's binding among O on Ru and CO's barrier to burning among O on Rh (with 0.44 of a layer, against the measured 0.5), and the mean absolute error was 0.18 eV (20% of the mean size) in rev-vdW-DF2, 0.33 (37%) in r²SCAN+rVV10, 0.18 (21%) in optB88-vdW and 0.27 (30%) in RPBE. These are too few for a pass.", "A lower arrangement may exist. A fragment that is no step's reactant has seldom had such a start.", "Of 161 random states and tops on covered faces, a search twice as long from another seed found one lower by over 0.1 eV for 29 (18%), by 1.12 eV at most, and only a higher one for 25. It found one for 1 of the 2 that had none.", "In 14 random cases with no spin in the narrower cells, VASP's r²SCAN+rVV10 gave the saddles' heights over their two ends within 0.008 eV of this program's on average (1.0% of their mean size), and 0.04 eV at worst."], "search": "The learned potential PET-MAD relaxed 112 starts, and then 96 changes to the lowest. The starts brought the free molecule down onto the layer or into a hole in it, or took its poses from the clean face, so a lower form may lie behind a barrier. Some were set aside, as one of the slab's atoms left its site (26 starts). Another learned potential relaxed the lowest again. DFT relaxed 6 of the proposed structures.", "reaction": "Al(CH3)2Cl(g) → Al(CH3)2Cl*", "its_energy_eV": {"covered": {"rev-vdW-DF2": -1.2, "r²SCAN+rVV10": -1.26, "optB88-vdW": -1.32, "RPBE": -0.21, "range": "1.11 eV, 111% of their mean size (0.12 eV without RPBE)", "signs": "agree"}, "clean": {"rev-vdW-DF2": -1.3, "r²SCAN+rVV10": -1.48, "optB88-vdW": -1.29, "RPBE": -0.5}}, "rise_from_the_clean_face_eV": {"rev-vdW-DF2": 0.1, "r²SCAN+rVV10": 0.23, "optB88-vdW": -0.03, "RPBE": 0.3, "range": "0.33 eV, 200% of their mean size (0.26 eV without RPBE)", "signs": "too near zero to tell"}, "in_rev-vdW-DF2": {"bonded": "Cl to 1 Al; Al to a spectator's Br", "bonded_on_the_clean_face": "Al to 4 Al and 1 Ti; C to 1 Al; Cl to 1 Al", "bonds_to_the_slab_Å": {"Cl10–Al(s)": [2.36]}, "own_bonds_Å": {"Al1–C2": 1.95, "Al1–C6": 1.95, "Al1–Cl10": 2.32}, "bader_charge_e": -0.03, "bader_charges_e": {"Al1": 2.26, "C2": -0.73, "C6": -0.73, "Cl10": -0.86}, "work_function_eV": {"the_layer_alone": 5.24, "with_it": 4.87}, "to_the_nearest_spectators_Å": ["Al1–Br(l) 2.54", "H5–Br(l) 3.12", "H5–Br(l) 3.27"], "structure_Å": "Al1 0.00 0.00 3.72; C2 1.92 -0.17 4.03; H3 2.16 -1.15 4.45; H4 2.26 0.59 4.75; H5 2.52 -0.04 3.12; C6 -1.45 0.07 5.02; H7 -1.50 -0.86 5.60; H8 -2.43 0.23 4.55; H9 -1.29 0.89 5.74; Cl10 -0.66 -1.58 2.16; Al(s) -0.37 -1.14 -0.14; Br(l) -0.24 2.13 2.36; Br(l) 5.24 -1.33 2.30; Br(l) 2.82 1.58 0.29"}, "notes": ["Al(CH3)2Cl* is bound differently on the clean face (Al to 4 Al and 1 Ti; C to 1 Al; Cl to 1 Al), so the two faces' values are of unlike states."], "doubts": ["Some of these results are doubtful; see the notes after them."], "notes_on_the_results": {"doubts": ["Al(CH3)2Cl*, with the layer, moves an atom of the slab by about 1.33 Å, so it doesn't simply lie on the face as that was cut."]}, "run_times": ["a search for a fragment's layers with the learned potential PET-MAD (104 atoms): 5,865 s on 16 vCPUs (AMD EPYC).", "anneals by molecular dynamics, and relaxations with a learned potential, and not DFT (94 atoms): 144 s on one shared H100.", "relaxations with a learned potential, and not DFT, 2 runs (94 to 104 atoms): 2 to 3 s each on one shared H100.", "rev-vdW-DF2 relaxation of a slab in our DFT code, 11 runs (94 to 104 atoms): 99 to 582 s each on 16 vCPUs (AMD EPYC, Intel Xeon).", "rev-vdW-DF2 single point on a slab in our DFT code, with a search for lower electronic states, 4 runs (94 to 104 atoms): 22 to 839 s each on 16 vCPUs (AMD EPYC, Intel Xeon).", "a search for a fragment's poses with the learned potential PET-MAD (94 atoms): 450 s on 16 vCPUs (AMD EPYC).", "a search for a fragment's poses among spectators with the learned potential PET-MAD (104 atoms): 1,407 s on 16 vCPUs (AMD EPYC).", "r²SCAN+rVV10 single point on a slab in our DFT code, with a search for lower electronic states, 2 runs (94 to 104 atoms): 221 to 263 s each on 16 vCPUs (AMD EPYC, Intel Xeon).", "optB88-vdW single point on a slab in our DFT code, with a search for lower electronic states, 2 runs (94 to 104 atoms): 56 to 93 s each on 16 vCPUs (AMD EPYC, Intel Xeon).", "RPBE single point on a slab in our DFT code, with a search for lower electronic states, 2 runs (94 to 104 atoms): 42 to 57 s each on 16 vCPUs (AMD EPYC).", "rev-vdW-DF2 force constants of an adsorbate by finite differences in our DFT code, 2 runs (104 atoms): 756 to 902 s each on 16 vCPUs (Intel Xeon)."]}